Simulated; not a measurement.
{"formula": "KNaNbOF5", "space_group": "P4/nmm", "property": "electric field gradients and quadrupole couplings", "method": {"name": "r²SCAN", "program": "dft", "known_error": "In our tests on 74 crystals, 83 quadrupole couplings of various elements lay typically 10% from the measured ones, and within 25% four times in five, though small ones can be far off."}, "notes": ["The gradients are for atoms at rest. Vzz is the tensor's principal value of largest size. A coupling is the size of eQVzz/h, for the isotope's tabulated quadrupole moment Q (Stone, IAEA, INDC(NDS)-0833, 2021). A site's number counts its element's sites in the structure's order.", "The remaining notes are on the crystal's structure and ground state.", "In a wide-gap oxide of Ti, V, Nb, Ta, Mo or W, the gap in r²SCAN is typically 0 to 15% below the measured edge of absorption, by our tests."], "values": {"sites": {"K": {"Vzz_1e21_V_per_m2": 0.44, "asymmetry": 0.0, "isotope": "39K", "quadrupole_coupling_size_MHz": 0.646, "highest_NQR_line_MHz": 0.323}, "Na": {"Vzz_1e21_V_per_m2": -0.67, "asymmetry": 0.0, "Vzz_axis": "along c (along its bonds to F and O)", "isotope": "23Na", "quadrupole_coupling_size_MHz": 1.68, "highest_NQR_line_MHz": 0.839}, "Nb": {"Vzz_1e21_V_per_m2": -11.4, "asymmetry": 0.0, "isotope": "93Nb", "quadrupole_coupling_size_MHz": 88.0, "highest_NQR_line_MHz": 14.7}, "O": {"Vzz_1e21_V_per_m2": -4.91, "asymmetry": 0.0, "isotope": "17O", "quadrupole_coupling_size_MHz": 3.04, "highest_NQR_line_MHz": 0.911}, "F1": {"Vzz_1e21_V_per_m2": 3.14, "asymmetry": 0.0}, "F2": {"Vzz_1e21_V_per_m2": 5.21, "asymmetry": 0.73}}}, "structure": {"origin_choice": 2, "cell": {"a": 5.918, "c": 8.514}, "sites": [["K", "2a", 0.75, 0.25, 0], ["Na", "2c", 0.25, 0.25, 0.266], ["Nb", "2c", 0.25, 0.25, 0.736], ["O", "2c", 0.25, 0.25, 0.5336], ["F", "2c", 0.25, 0.25, 0.9905], ["F", "8j", 0.0191, 0.0191, 0.7751]], "relaxed_in": "r²SCAN", "starting_structure": "a calculated one from the Materials Project"}, "ground_state": {"method": "r²SCAN", "program": "dft", "energy_above_hull_meV_per_atom": 9, "magnetic_order": "none"}, "run_times": {"this_property": ["r²SCAN single point with electric field gradients (18 atoms, 150 k-points): 16 s on 4 vCPUs (AMD EPYC)."]}}